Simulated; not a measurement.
{"formula": "Sc6Ge2SeS3", "space_group": "C2/m", "property": "plasma frequency and Fermi velocity", "method": {"name": "r²SCAN", "program": "The DFT code and BoltzTraP2 26.3.1", "known_error": "In our tests on 28 metals, its plasma frequencies missed the measured ones by 13% in the median and were mostly too high, most of all in the magnets Fe and FeSn, at 1.7 and 2.6 times the measured."}, "notes": ["BoltzTraP2 interpolated the bands from 2018 irreducible k-points. The sums over the Fermi surface are at 300 K, without spin–orbit coupling. The plasma frequency is Drude's, unscreened. All electrons are taken to have one mean free path λ, which isn't calculated. Correlations that make electrons heavier are left out."], "structure": {"cell": {"a": 16.537, "b": 3.782, "c": 7.614, "beta": 103.23}, "sites": [["Sc", "4i", 0.1664, 0, 0.5842], ["Sc", "4i", 0.1701, 0, 0.0905], ["Sc", "4i", 0.4967, 0, 0.7364], ["Ge", "4i", 0.3331, 0, 0.6659], ["Se", "2a", 0, 0, 0], ["S", "2c", 0, 0, 0.5], ["S", "4i", 0.3358, 0, 0.1641]], "relaxed_in": "r²SCAN", "starting_structure": "a calculated one from the Alexandria database"}, "values": {"plasma_frequency_eV": 3.74, "rms_fermi_velocity_1e5_m_per_s": 5.9, "resistivity_times_mean_free_path_1e-16_ohm_m2": 21.5, "lowest_plasma_frequency_eV": 3.34, "highest_plasma_frequency_eV": 3.94, "resistivity_times_mean_free_path_along_best_axis_1e-16_ohm_m2": 19.0, "resistivity_times_mean_free_path_along_worst_axis_1e-16_ohm_m2": 25.6}, "ground_state": {"method": "r²SCAN", "program": "dft", "energy_above_hull_meV_per_atom": 21, "magnetic_order": "none"}, "notes_on_the_results": {"notes": ["The plasma frequency is 3.94 eV along b, 3.90 at 5° from the normal to the bc plane and 3.34 at 5° from c, with a root mean square of 3.74. On their own k-mesh, these sums have 0.30 states per eV and atom at the Fermi level.", "The resistivity times λ is 19.0 × 10⁻¹⁶ Ω m² along b, 20.9 normal to the bc plane and 25.6 along c, with a harmonic mean of 21.5."]}, "run_times": {"this_property": ["r²SCAN single point with band energies, 7 runs (12 atoms, 225 k-points): from 12 s (bands at 86 k-points) to 59 s (bands at 2,018 k-points) on 16 vCPUs (AMD EPYC), summing to 3.1 min.", "BoltzTraP2, band interpolation and Boltzmann transport, 4 runs (12 atoms, 5 bands): from 3 s (86 irreducible k-points) to 16 s (2,018 irreducible k-points) on 4 vCPUs (Intel Xeon), summing to 27 s.", "Together these used 52 vCPU-minutes."]}}